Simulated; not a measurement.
{"formula": "SrB2S4", "space_group": "R-3", "property": "surface energy and band edges", "of": {"face": "(0 1 -1 5)", "termination": "half a plane of S, with 2 S at 0.78 Å and B at 0.88 Å beneath it as cut"}, "method": {"name": "r²SCAN on a slab, with HSE06 for the band edges that are marked so", "program": "dft", "known_error": "In our tests on ten faces, ionisation energies were on average 0.4 eV off in HSE06 and 0.8 in r²SCAN, and up to 1.1 and 1.7 too low (MgO), and seven faces' affinities 0.3 and 0.4 eV off on average, and up to 0.9 and 1.2; the surface energy is untested."}, "notes": ["The band edges are the crystal's own, and leave out the face's states in the gap.", "The cut leaves half of one plane on each side, and a face that ends in a whole plane can have very different values.", "The cut breaks 7.9 Sr–S (3.04 to 3.59 Å) bonds per nm², for the two new faces together.", "The slab is bare and stoichiometric. A learned potential (PET-OMat) chose its cut and starting positions, from which r²SCAN relaxed it, with its middle held. A reconstruction may have been missed.", "The remaining notes are on the crystal's structure and ground state.", "A real form can lie above another if it is made at high pressure or temperature. DFT can also misrank two forms, as r²SCAN puts rutile above anatase, and hcp Co above bcc.", "The gap in r²SCAN is typically 20 to 30% too narrow, by our tests."], "structure": {"cell": {"a": 8.687, "c": 21.778}, "sites": [["Sr", "3a", 0, 0, 0], ["Sr", "6c", 0, 0, 0.1937], ["B", "18f", 0.0333, 0.2159, 0.5816], ["S", "18f", 0.0353, 0.2305, 0.4146], ["S", "18f", 0.0437, 0.28, 0.9072]], "relaxed_in": "r²SCAN", "starting_structure": "a measured one from the Crystallography Open Database", "slab": {"atoms": 105, "thickness_A": 18.8, "surface_cell": {"a": 8.69, "b": 15.13, "gamma": 73.3}}}, "values": {"surface_energy_J_per_m2": 0.23, "ionisation_energy_eV": 6.73, "electron_affinity_eV": 3.41, "ionisation_energy_hse06_eV": 7.14, "electron_affinity_hse06_eV": 3.2, "gap_at_face_eV": 2.4, "filled_surface_states_above_valence_top_eV": 0.92, "tensile_surface_stress_averaged_over_directions_N_per_m": 0.5, "outer_atoms_move_out_from_slab_middle_A": {"S": -0.55}}, "ground_state": {"method": "r²SCAN", "program": "dft", "energy_above_hull_meV_per_atom": 13, "magnetic_order": "none"}, "notes_on_the_results": {"notes": ["The remaining notes are on the crystal's structure and ground state.", "The crystal lies 13 meV per atom above another structure of this formula, a measured one (COD 4027828) in space group P2_1/c."]}, "run_times": {"this_property": ["The learned potential PET-OMat, first guess at the structure, which DFT may not use (21 atoms): 12 s on 4 vCPUs (AMD EPYC).", "The learned potential PET-OMat, screening and relaxations of candidate slabs, 4 runs: from 82 s (at most 128 atoms, 1 face) to 9.1 min (at most 128 atoms, 13 faces) on 16 vCPUs (AMD EPYC), summing to 18 min.", "r²SCAN relaxation in a fixed cell, 7 runs (4 k-points, cell with vacuum): from 19 s (42 atoms, 7 steps) to 2.4 min (84 atoms, 18 steps) on 16 vCPUs (AMD EPYC), summing to 6.0 min.", "r²SCAN single point, 10 runs: from 11 s (42 atoms, 4 k-points, cell with vacuum) to 57 s (105 atoms, 6 k-points, cell with vacuum) on 16 vCPUs (AMD EPYC), summing to 4.1 min.", "r²SCAN single point, 4 runs: from 16 s (21 atoms, 36 k-points) to 19 s (21 atoms, 42 k-points) on 4 vCPUs (AMD EPYC), summing to 70 s.", "r²SCAN single point with band energies, 3 runs (cell with vacuum): from 26 s (63 atoms, 9 k-points, bands at 8 k-points) to 2.2 min (105 atoms, 6 k-points, bands at 17 k-points) on 16 vCPUs (AMD EPYC), summing to 3.6 min.", "r²SCAN single point with band energies (21 atoms, 16 k-points, bands at 1 k-point): 8 s on 4 vCPUs (AMD EPYC).", "HSE06 single point, 4 runs: from 12 s (21 atoms, 16 k-points) to 79 s (63 atoms, 2 k-points, cell with vacuum) on 16 vCPUs (AMD EPYC), summing to 3.2 min.", "Together these used 9.3 vCPU-hours.", "These runs were for 4 cuts of its faces together."]}}